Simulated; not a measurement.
{"formula": "BaMg2Ag", "space_group": "Cmcm", "property": "orbital make-up of the electronic states", "method": {"name": "r²SCAN, with Löwdin's projections of the states", "program": "our DFT code", "known_error": "In our tests on 61 crystals, our DFT code and VASP agreed within 0.05 eV on a centre and 1 point on a share nine times in ten, but another choice of orbitals often changes a share by 10 to 60% of itself, and typically moves a centre by 0.1 eV, or by 0.3 for an early metal's d and 0.7 for a metal's p."}, "notes": ["Our DFT code projects the states on free atoms' orbitals, made orthogonal by Löwdin's method, and our own script averages over energy, so counts and shares are approximate.", "A shell's centre is the mean energy of the middle 80% of its filled states, over all its element's atoms, and its marks are the means around their 10% and 90% points. Its count includes its share of the bonds, so a formally empty shell has one too.", "Energies are from the Fermi level, and states are counted down to −12 eV, or −17 for Ba 5p. A shell may have gaps between its marks, so its centre is a mean and needn't be a level. Weight in a distant band can pull a mark far out, and the centre too.", "Densities of states are of both spins, and are converged to about 5%, except beside narrow peaks and in dips. Those at the Fermi level are averaged over about 0.1 eV, so beside a steep edge they take in its tail.", "The empty d shell of Ba is projected on for the shares, and not for the counts.", "The d shell of Ba is wide enough to take in part of the neighbours' states, so its weight at the Fermi level can be too high.", "These states are calculated without spin–orbit coupling, which would split Ba 5p."], "caution": "Some of these results are doubtful; see the notes after them.", "values": {"filled_shells": {"Ba 5p": {"electrons_per_atom": 6.0, "centre_eV": -14.14, "lower_mark_eV": -14.3, "upper_mark_eV": -14.0}, "Ag 4d": {"electrons_per_atom": 9.9, "centre_eV": -5.21, "lower_mark_eV": -5.4, "upper_mark_eV": -5.0}}, "states_at_the_fermi_level_per_eV_per_atom": 0.58, "mean_states_per_eV_per_atom_in_ranges_from_the_fermi_level": {"−1.5 to 0 eV": 0.49, "−0.3 to 0 eV": 0.63, "0 to 0.3 eV": 0.49, "0 to 1.5 eV": 0.57}, "shares_at_the_fermi_level_percent": {"Ba 5d": 42, "Ag 4d": 1, "the rest": 57}, "states_at_the_fermi_level_per_eV_per_atom_of_its_element": {"Ba 5d": 0.97, "Ag 4d": 0.027}}, "structure": {"cell": {"a": 4.65, "b": 11.877, "c": 8.538}, "sites": [["Ba", "4c", 0, 0.0494, 0.25], ["Mg", "8f", 0, 0.3305, 0.0604], ["Ag", "4c", 0, 0.7723, 0.25]], "relaxed_in": "r²SCAN", "starting_structure": "a calculated one from the Alexandria database"}, "ground_state": {"method": "r²SCAN", "program": "our DFT code", "energy_above_hull_meV_per_atom": 0, "magnetic_order": "none"}, "notes_on_the_results": {"notes": ["Within 1.5 eV of the Fermi level the density of states, per eV and atom and averaged over about 0.1 eV, is highest (0.81) at +0.75 eV. It stays above half of that from −1.33 to +1.08 eV. Within 1.5 eV of the Fermi level it is lowest (0.36) at +1.15 eV.", "The rest of the states lies in shells that aren't named, such as most elements' outer s, or in no orbital, as between the atoms. At the Fermi level it is so large that the named shells are a poor description. Most metals' empty p shells aren't projected on, so their neighbours' counts and shares take in part of that weight."]}, "run_times": {"this_property": ["Our DFT code, r²SCAN single point with density of states, 2 runs (8 atoms, 256 k-points, 1,800-point k-mesh for the density of states): 23 to 31 s each on 16 vCPUs (AMD EPYC).", "Of these, the runs added for the analysis of the shells (methods run: r²SCAN) used 8.3 vCPU-minutes.", "Of these, the runs added for the analysis of the Fermi level (methods run: r²SCAN) used 6.1 vCPU-minutes.", "A calculation may also rest on runs that weren't added for it."]}}